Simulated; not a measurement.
{"material": "amorphous Si₀.₈Zr₀.₂O₁.₄₅N₀.₃₆ on 4H-SiC", "family": "amorphous insulators on GaN and silicon carbide", "design": {"channel": "4H-SiC", "host": "Si", "guest": "Zr", "share": 0.2, "nitrogen": 0.2}, "what": "one cell of amorphous Si₀.₈Zr₀.₂O₁.₄₅N₀.₃₆", "formula": "Zr8N14O59Si32", "method": "Quenched from the melt with the learned potential PET-MAD, which also gave the vibrations, and relaxed with its cell in r²SCAN (our DFT code). The gap with vibrations is from one snapshot, so its difference from the gap at rest is noisy. A gap is at Γ. It passes over one filled level for every 20 anions, and up to as many empty ones that are spread over fewer than ten atoms. The optical permittivity is from r²SCAN in VASP.", "check_against_measurements": {"summary": "Barriers for holes were compared with 18 photoemission values from three groups, mostly of simple oxides on GaN. A change of insulator within one group's values was 0.63 eV off, against 1.03 eV for predicting no change, but among the metal oxides alone it was hardly better than predicting no change. Barriers for electrons failed the same check (1.6 eV off, no better than no change), and oxynitrides, the interface's own dipole and the other properties are unchecked.", "properties": {"barrier for holes": {"bar": "missed, with an error in a change of 0.63 eV, where 0.5 was allowed and predicting no change gives 1.03", "least_change_taken_as_resolved": "0.65 eV"}}, "failed": {"barrier for electrons": "an error in a change of 1.63 eV, against a bar of 0.50 and 1.60 for predicting no change"}}, "known_limit": "Against 12 measured cases on GaN and SiC, ten of this method's conduction edges were within about 0.8 eV, as often high as low. MgO's was about 3 eV too low, and that of an oxide of Al and Ti 1.5 eV too high. So a change in the barrier for electrons between insulators was no better than predicting none.", "caveats": ["By our own rule, a cell is partly crystallised if its cations' strongest Bragg peak is over half a perfect crystal's. Glassy ones have 0.15 to 0.4 of it, and some lie between.", "The hybrid's gaps of these glasses can miss those of real films by about 2 eV either way. Silica's is 9.9 eV against a measured 8.9 (Afanas'ev and Stesmans, 2000), and MgO's barriers on GaN are 2.3 eV for holes and 0.1 for electrons, against a measured 1.2 and 2.8 (Supardan and colleagues, 2019)."], "quench_ps": 13.8, "partly_crystallised": false, "density_g_cm3": 3.025, "optical_permittivity_zz": 2.969, "gap_ev": {"r2scan": 4.48, "hse06": 5.479, "dielectric_dependent_pbe0": 7.031, "dielectric_dependent_pbe0_with_vibrations": 6.632}, "cations": {"Si": {"anions_around": 4.0, "median_bond_angstrom": 1.647}, "Zr": {"anions_around": 5.5, "median_bond_angstrom": 2.092}}, "largest_force_left_ev_angstrom": 0.036, "structure_from_learned_potential": {"lattice_angstrom": [[11.544, 0.0, 0.0], [0.0, 11.544, 0.0], [0.0, 0.0, 11.544]], "sites_fractional": [["O", 0.8794, 0.4885, 0.4601], ["Si", 0.4043, 0.9918, 0.4837], ["Si", 0.7863, 0.3867, 0.1219], ["O", 0.678, 0.3983, 0.4048], ["O", 0.2936, 0.664, 0.9265], ["O", 0.2135, 0.2552, 0.5157], ["Zr", 0.5138, 0.0859, 0.7371], ["Zr", 0.1631, 0.8657, 0.6233], ["O", 0.3005, 0.4618, 0.0526], ["Si", 0.5358, 0.8109, 0.8227], ["O", 0.1925, 0.4936, 0.532], ["O", 0.6176, 0.4496, 0.7194], ["Zr", 0.1164, 0.1279, 0.8876], ["Si", 0.8383, 0.4057, 0.9273], ["Si", 0.8851, 0.6157, 0.5191], ["O", 0.7333, 0.3403, 0.8626], ["N", 0.935, 0.4475, 0.826], ["N", 0.794, 0.1561, 0.4371], ["O", 0.6282, 0.0823, 0.978], ["O", 0.4823, 0.5295, 0.9079], ["O", 0.7758, 0.6265, 0.6062], ["O", 0.3543, 0.3278, 0.7465], ["Zr", 0.3793, 0.6151, 0.2828], ["N", 0.1553, 0.8871, 0.8254], ["O", 0.7657, 0.8408, 0.666], ["N", 0.4258, 0.1018, 0.5848], ["N", 0.4642, 0.7625, 0.3067], ["O", 0.4022, 0.816, 0.7652], ["Si", 0.3195, 0.2439, 0.8512], ["Si", 0.8791, 0.9176, 0.6902], ["O", 0.3459, 0.8857, 0.5594], ["O", 0.5039, 0.7979, 0.9576], ["O", 0.5858, 0.9359, 0.7789], ["Zr", 0.3109, 0.8376, 0.925], ["Si", 0.6948, 0.3283, 0.728], ["O", 0.0948, 0.4953, 0.9815], ["O", 0.4162, 0.6417, 0.1097], ["Si", 0.0933, 0.5056, 0.6287], ["Si", 0.5897, 0.2302, 0.1933], ["O", 0.8078, 0.9558, 0.0829], ["Si", 0.1761, 0.3918, 0.0347], ["Si", 0.4862, 0.0989, 0.0005], ["Zr", 0.3642, 0.2735, 0.5827], ["O", 0.4818, 0.4801, 0.3016], ["O", 0.9191, 0.907, 0.8297], ["O", 0.1243, 0.1323, 0.3535], ["O", 0.9993, 0.219, 0.8034], ["Si", 0.7914, 0.4626, 0.3561], ["O", 0.7449, 0.5827, 0.3026], ["O", 0.0091, 0.8564, 0.0309], ["Si", 0.1225, 0.9315, 0.1082], ["Si", 0.572, 0.8206, 0.3953], ["N", 0.8017, 0.506, 0.0302], ["N", 0.6849, 0.8137, 0.3034], ["O", 0.1068, 0.0532, 0.0429], ["Si", 0.9489, 0.3295, 0.7291], ["Si", 0.2362, 0.6128, 0.4743], ["O", 0.9354, 0.1813, 0.2334], ["Si", 0.9943, 0.3134, 0.2418], ["Si", 0.5405, 0.3829, 0.3807], ["N", 0.8616, 0.7242, 0.1712], ["Si", 0.8592, 0.166, 0.5656], ["O", 0.0405, 0.3773, 0.6351], ["O", 0.1388, 0.5377, 0.7572], ["O", 0.8499, 0.049, 0.6497], ["O", 0.0154, 0.6865, 0.8722], ["O", 0.3771, 0.6139, 0.4711], ["O", 0.1316, 0.9435, 0.4771], ["N", 0.7054, 0.133, 0.2013], ["O", 0.5281, 0.953, 0.4307], ["O", 0.8799, 0.7162, 0.4198], ["Si", 0.7781, 0.6451, 0.066], ["Si", 0.046, 0.5475, 0.8618], ["N", 0.8631, 0.3909, 0.2467], ["O", 0.576, 0.9505, 0.1347], ["O", 1.0, 0.1776, 0.5439], ["O", 0.0955, 0.3441, 0.1451], ["O", 0.5308, 0.2579, 0.3155], ["Si", 0.8133, 0.1546, 0.3005], ["O", 0.4202, 0.5658, 0.6919], ["Si", 0.1758, 0.0041, 0.3606], ["Si", 0.6863, 0.0263, 0.0984], ["O", 0.9922, 0.8593, 0.6323], ["Si", 0.7925, 0.718, 0.3046], ["N", 0.2123, 0.2765, 0.9468], ["Si", 0.3741, 0.5715, 0.993], ["O", 0.2133, 0.7086, 0.5774], ["O", 0.4729, 0.3699, 0.5011], ["N", 0.8233, 0.2887, 0.6569], ["O", 0.2079, 0.6278, 0.3399], ["Si", 0.0937, 0.2273, 0.452], ["O", 0.8634, 0.3076, 0.0304], ["O", 0.6455, 0.6537, 0.1001], ["Si", 0.8691, 0.8306, 0.0697], ["O", 0.4504, 0.1913, 0.8907], ["O", 0.2293, 0.8518, 0.0765], ["O", 0.4836, 0.1789, 0.1157], ["N", 0.5848, 0.7538, 0.53], ["Zr", 0.5469, 0.7813, 0.1474], ["O", 0.1181, 0.9393, 0.2471], ["N", 0.5978, 0.6914, 0.7546], ["Si", 0.6858, 0.7302, 0.6346], ["O", 0.0482, 0.3328, 0.3702], ["O", 0.0034, 0.608, 0.593], ["Si", 0.03, 0.8281, 0.8745], ["O", 0.6104, 0.2181, 0.7062], ["O", 0.6518, 0.3477, 0.1407], ["O", 0.8093, 0.7487, 0.9693], ["Zr", 0.4266, 0.7172, 0.6079], ["O", 0.3952, 0.999, 0.969], ["O", 0.3162, 0.017, 0.3739], ["Si", 0.531, 0.5489, 0.7741], ["O", 0.2604, 0.1266, 0.7916]]}, "structure_after_r2scan": {"lattice_angstrom": [[11.591, 0.094, -0.074], [0.094, 11.292, -0.092], [-0.074, -0.092, 11.615]], "sites_fractional": [["O", 0.8798, 0.4805, 0.4587], ["Si", 0.404, 0.9948, 0.4842], ["Si", 0.7811, 0.3802, 0.1203], ["O", 0.6688, 0.4156, 0.4085], ["O", 0.2957, 0.6623, 0.9244], ["O", 0.2084, 0.252, 0.5161], ["Zr", 0.5111, 0.091, 0.7304], ["Zr", 0.1655, 0.8738, 0.6261], ["O", 0.3027, 0.4589, 0.0521], ["Si", 0.5348, 0.8137, 0.8252], ["O", 0.2002, 0.4901, 0.5401], ["O", 0.616, 0.449, 0.7175], ["Zr", 0.1166, 0.1124, 0.8843], ["Si", 0.8439, 0.4024, 0.9307], ["Si", 0.8858, 0.6101, 0.5207], ["O", 0.737, 0.3451, 0.8611], ["N", 0.9399, 0.4436, 0.8309], ["N", 0.7964, 0.1699, 0.427], ["O", 0.6233, 0.0805, 0.9793], ["O", 0.4843, 0.5265, 0.9091], ["O", 0.7779, 0.6207, 0.6076], ["O", 0.3513, 0.3261, 0.7468], ["Zr", 0.3681, 0.6233, 0.2811], ["N", 0.1517, 0.899, 0.8329], ["O", 0.7674, 0.8382, 0.6699], ["N", 0.4231, 0.1126, 0.5794], ["N", 0.4616, 0.7657, 0.309], ["O", 0.4001, 0.8183, 0.7686], ["Si", 0.3143, 0.2401, 0.848], ["Si", 0.8781, 0.9204, 0.6885], ["O", 0.348, 0.8904, 0.5637], ["O", 0.5055, 0.8003, 0.9589], ["O", 0.5825, 0.9388, 0.7791], ["Zr", 0.3124, 0.8392, 0.9288], ["Si", 0.6991, 0.329, 0.7272], ["O", 0.0982, 0.5004, 0.9848], ["O", 0.4157, 0.644, 0.1102], ["Si", 0.0972, 0.5018, 0.6324], ["Si", 0.5866, 0.2396, 0.1888], ["O", 0.8111, 0.9636, 0.0791], ["Si", 0.1777, 0.3899, 0.0328], ["Si", 0.4832, 0.1016, 0.9998], ["Zr", 0.3569, 0.2866, 0.5796], ["O", 0.473, 0.4864, 0.2972], ["O", 0.9168, 0.9148, 0.8289], ["O", 0.1263, 0.1283, 0.351], ["O", 0.9998, 0.2086, 0.8001], ["Si", 0.7889, 0.4552, 0.3571], ["O", 0.7651, 0.5745, 0.2869], ["O", 0.0084, 0.858, 0.0292], ["Si", 0.1231, 0.9293, 0.1082], ["Si", 0.5714, 0.8181, 0.3997], ["N", 0.8136, 0.503, 0.0393], ["N", 0.6819, 0.8042, 0.3089], ["O", 0.1112, 0.0546, 0.0464], ["Si", 0.9514, 0.3245, 0.7298], ["Si", 0.236, 0.6132, 0.4802], ["O", 0.9448, 0.1673, 0.226], ["Si", 0.0003, 0.3006, 0.2359], ["Si", 0.534, 0.3916, 0.3798], ["N", 0.8631, 0.7319, 0.1733], ["Si", 0.8575, 0.1686, 0.556], ["O", 0.0432, 0.3728, 0.6383], ["O", 0.1413, 0.5346, 0.761], ["O", 0.845, 0.0492, 0.638], ["O", 0.016, 0.6896, 0.8687], ["O", 0.3754, 0.6183, 0.471], ["O", 0.1322, 0.9379, 0.4751], ["N", 0.7071, 0.1468, 0.1945], ["O", 0.5295, 0.9542, 0.437], ["O", 0.879, 0.7128, 0.4238], ["Si", 0.7823, 0.6459, 0.0702], ["Si", 0.0484, 0.5471, 0.8636], ["N", 0.8475, 0.3566, 0.2532], ["O", 0.5861, 0.9502, 0.1416], ["O", 0.9993, 0.1737, 0.5395], ["O", 0.0952, 0.344, 0.1423], ["O", 0.532, 0.2644, 0.3127], ["Si", 0.8172, 0.1831, 0.2908], ["O", 0.4176, 0.5657, 0.6949], ["Si", 0.1764, 0.9966, 0.3594], ["Si", 0.688, 0.0318, 0.099], ["O", 0.9956, 0.8628, 0.6364], ["Si", 0.7975, 0.7166, 0.3053], ["N", 0.2101, 0.2722, 0.9438], ["Si", 0.3759, 0.5693, 0.9938], ["O", 0.2135, 0.7105, 0.5853], ["O", 0.4663, 0.3797, 0.4977], ["N", 0.8254, 0.2907, 0.6554], ["O", 0.2001, 0.6286, 0.3483], ["Si", 0.0906, 0.224, 0.4493], ["O", 0.8587, 0.2972, 0.0301], ["O", 0.6488, 0.6521, 0.0975], ["Si", 0.8705, 0.8345, 0.0694], ["O", 0.4474, 0.1882, 0.8866], ["O", 0.2271, 0.8429, 0.0759], ["O", 0.4798, 0.1882, 0.112], ["N", 0.5843, 0.7506, 0.5335], ["Zr", 0.5493, 0.7806, 0.1523], ["O", 0.119, 0.9301, 0.2463], ["N", 0.5969, 0.691, 0.7556], ["Si", 0.6862, 0.7268, 0.6377], ["O", 0.0481, 0.3313, 0.3649], ["O", 0.006, 0.6042, 0.592], ["Si", 0.0276, 0.8334, 0.8741], ["O", 0.6161, 0.2165, 0.707], ["O", 0.6434, 0.3598, 0.1348], ["O", 0.8119, 0.747, 0.9711], ["Zr", 0.4278, 0.7182, 0.611], ["O", 0.3893, 0.0008, 0.982], ["O", 0.3162, 0.0086, 0.3725], ["Si", 0.5295, 0.5479, 0.7762], ["O", 0.2598, 0.119, 0.7877]]}, "run_times": ["r²SCAN and HSE06 on the channel's crystal in our DFT code (8 atoms): 8 s on 16 vCPUs (Intel Xeon).", "melt, quench and vibrations of the glass with PET-MAD, 6 runs (113 atoms): 1,919 to 2,531 s each on 4 vCPUs (AMD EPYC).", "r²SCAN relaxation of the glass in our DFT code, 6 runs (113 atoms): 293 to 877 s each on 16 vCPUs (Intel Xeon).", "levels of the glass in our DFT code, once with HSE06 and twice with dielectric-dependent PBE0, 6 runs (113 atoms): 265 to 465 s each on 16 vCPUs (Intel Xeon).", "melt and quench of the insulator on the channel with PET-MAD, 10 runs (289 atoms): 827 to 1,871 s each on 16 vCPUs (AMD EPYC, Intel Xeon).", "r²SCAN relaxation of the stack in our DFT code, 10 runs (385 atoms): 157 to 227 s each on 16 vCPUs (AMD EPYC, Intel Xeon)."]}